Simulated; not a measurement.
{"formula": "RuIn3", "space_group": "P4_2/mnm", "property": "point defect", "of": {"defect": "B on In's site", "site": ["In", "4c", 0, 0.5, 0]}, "method": {"name": "HSE06 supercell at one k-point, with the atoms held where r²SCAN left them after a search in PBEsol, and corrected for its size", "program": "VASP 6.6.1, with our DFT code for the band gap and the permittivities, and pydefect 0.10.1 for the correction", "known_error": "This sort of defect wasn't checked systematically, but donors' levels deeper than 0.1 eV were 0.3 eV from measured ones on average, and anion vacancies' 0.5 eV."}, "notes": ["VASP then ran HSE06 on one of the defect's structures and on the perfect cell, with the atoms held. Those are the states that were stable in r²SCAN or might become so, and the hybrid hasn't tested any other charge. The valence-band top is the perfect cell's highest level, moved by r²SCAN's step from its k-point to the true top, and the gap of 0.6 eV is HSE06's by our DFT code.", "An electron that might trap itself beside it wasn't sought. Only the nearest neighbours are listed, so longer bonds may be left out.", "The remaining notes are on the crystal's structure and ground state.", "In an intermetallic compound, boride, carbide or silicide of a transition metal, the gap in r²SCAN can be too wide as well as too narrow."], "structure": {"cell": {"a": 7.023, "c": 7.298}, "sites": [["Ru", "4f", 0.1561, 0.1561, 0], ["In", "4c", 0, 0.5, 0], ["In", "8j", 0.3449, 0.3449, 0.2636]], "relaxed_in": "r²SCAN", "starting_structure": "a calculated one from the Materials Project"}, "values": {"host_band_gap_eV": 0.56, "stable_charges": [0], "transition_levels": []}, "ground_state": {"method": "r²SCAN", "program": "our DFT code", "energy_above_hull_meV_per_atom": 0, "magnetic_order": "none"}, "notes_on_the_results": {"notes": ["Charges from +2 to −2 were calculated, in a supercell of 48 atoms whose images lie 9.9 Å apart. There, at one mean-value k-point, away from Γ, VASP relaxed 13 defect structures with PBEsol, and then, with r²SCAN, the best at each charge that the defect held. A relaxation stops, often at its first step in the second functional, once it is predicted to gain under 4 meV more in the first or 8 meV in the second, and that gain is counted. One that runs out of steps may have up to 50 meV left. The size correction (after Kumagai and Oba) uses a static permittivity of 35 to 39 by axis. Of two sites it is on the one that is lowest at a charge of 0, by 0.50 eV in PBEsol. Its other charges were started only there, and on another site its levels may differ.", "The defect is neutral at every Fermi level, with no level found in the gap. No positive state was found to be stable in the gap. No negative state was found to be stable in the gap.", "Counting from the valence-band top, the study from r²SCAN's energies, in the same gap, has no level in the gap.", "At a charge of 0, it has 2 Ru at 2.11 Å and 4 In at 3.07 Å, where In had 2 Ru at 2.65 Å and 4 In at 3.17 Å."]}, "run_times": {"this_property": ["Our DFT code, r²SCAN single point (16 atoms, 36 k-points): 10 s on 4 vCPUs (AMD EPYC).", "Our DFT code, HSE06 single point with band energies (16 atoms, 54 k-points, bands at 7 k-points): 4.2 min on 16 vCPUs (AMD EPYC).", "Our DFT code, r²SCAN single point with band energies (16 atoms, 54 k-points, bands at 4 k-points): 9 s on 4 vCPUs (AMD EPYC).", "Our DFT code, r²SCAN DFPT Γ-point phonons, permittivity and Born charges with their ground state (16 atoms, 108 k-points, 108-point k-mesh for the density and further k-points of its own for the field's response): 2.0 min on 16 vCPUs (AMD EPYC).", "pydefect, finite-size charge corrections, 11 runs: 2 to 3 s each on 4 vCPUs (AMD EPYC), summing to 24 s.", "Its runs, timed or not, include those on the perfect crystal, and the semilocal search for the defect's structures."]}}